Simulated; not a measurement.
{"material": "amorphous Al₅₀Mg₂₉Si₂₁ oxide", "family": "silicate glasses and oxynitrides", "design": {"base": "Al", "second": "Si", "second_percent": 21, "third": "Mg", "third_percent": 29, "fourth": null, "fourth_percent": 0, "nitrogen": 0}, "nominal_atomic_percent": {"Al": 20.33, "Mg": 11.79, "O": 59.35, "Si": 8.54}, "method": "The learned potential PET-MAD-S 1.6 cooled 6 melts of about 99 atoms (starting temperature 3600 to 4000 K) at 79 to 89 K/ps, with its pressure corrected to DFT's, to 45% of their starting temperature, and then to 300 K in a few ps. r²SCAN+rVV10 then relaxed each glass's atoms and volume at 0 K. Springs kept the hot anions from pairing. So fast a quench leaves more disorder than a real glass has, and the composition may really crystallise or unmix. VASP then calculated the cells in r²SCAN+rVV10 at one k-point, without spin. A cell counts as relaxed if no force is over 0.15 eV/Å. A learned potential proposes how the ions follow a strain or a field, and directions in which it slides are pinned. That can leave one cell's modulus a fifth too high. The moduli are Voigt's averages, an upper bound. Neighbours are counted within 1.32 times the cation's usual distance to its three nearest anions, and their means are over the cations. The mean bond length averages each kind of bond's median. The formation energy is from the elements' crystals and molecules, whose runs had their own cutoff and k-meshes, with no correction. The electrons' responses are plain r²SCAN's. The spectrum is of independent electrons on a finer mesh, with the empty bands raised by HSE06's shift. Tauc's line is fitted where α is 30,000 to 200,000 per cm, and no gap is given where it ends well below the cells' lowest transitions. The index is at 633 nm, from ε∞ in a finite field, with that spectrum's dispersion.", "check_against_measurements": {"summary": "Against measurements on dense films and bulk glasses of oxides and oxynitrides, this method's mean error, and its root-mean-square error in a change, were: density 1% low and 5% (45 cases); Young's modulus 18% low and 21% (29 cases); index 1% high and 3% (34 cases); dielectric constant κ 3% low and 37% (76 cases); Tauc gap 13% low and 23% (31 cases, and 1 with no value). Over amorphous materials of all sorts, they were 1% high and 2% for 50 bond lengths, and 1% high and 13% for 53 coordination numbers. No formation energy or thermal conductivity was compared.", "properties": {"density": {"bar": "met", "least_change_taken_as_resolved": "12%"}, "Young's modulus": {"bar": "missed, with an error in a change of 21% (23% among films), against a bar of 11% and 64% for predicting no change", "least_change_taken_as_resolved": "26%"}, "refractive index": {"bar": "missed, with an error in a change of 4.1% among films, against a bar of 3.5% and 19% for predicting no change", "least_change_taken_as_resolved": "7%"}, "dielectric constant κ": {"bar": "missed, with an error in a change of 37% (45% among films), against a bar of 15% and 90% for predicting no change", "least_change_taken_as_resolved": "57%"}, "Tauc gap": {"bar": "missed, with an error in a change of 23%, against a bar of 9% and 39% for predicting no change", "least_change_taken_as_resolved": "26%"}, "mean bond length": {"bar": "missed, with an error in a change of 2.7% among films, against a bar of 2% and 22% for predicting no change", "least_change_taken_as_resolved": "4%"}, "mean coordination number": {"bar": "missed, with an error in a change of 13% (15% among films), against a bar of 10% and 69% for predicting no change", "least_change_taken_as_resolved": "17%"}}}, "density_g_per_cm3": {"mean": 2.929, "standard_error": 0.036, "cells": 6}, "youngs_modulus_gpa": {"mean": 119.476, "standard_error": 4.172, "cells": 6}, "refractive_index": {"mean": 1.627, "standard_error": 0.009, "cells": 4}, "static_dielectric_constant": {"mean": 8.208, "standard_error": 0.514, "cells": 4}, "tauc_gap_ev": {"mean": 5.516, "standard_error": 0.065, "cells": 4}, "mean_coordination": {"mean": 4.432, "standard_error": 0.049, "cells": 6}, "mean_bond_length_angstrom": {"mean": 1.842, "standard_error": 0.006, "cells": 6}, "formation_energy_ev_per_atom": {"mean": -3.105, "standard_error": 0.003, "cells": 6}, "reuss_lower_bound_on_youngs_modulus_gpa": 111.607, "neighbours": {"Al": {"O": {"number": 4.308, "median_distance_angstrom": 1.782}}, "Mg": {"O": {"number": 4.957, "median_distance_angstrom": 2.057}}, "O": {"Al": {"number": 1.469, "median_distance_angstrom": 1.782}, "Mg": {"number": 0.986, "median_distance_angstrom": 2.057}, "Si": {"number": 0.58, "median_distance_angstrom": 1.629}}, "Si": {"O": {"number": 4.0, "median_distance_angstrom": 1.629}}}, "spectrum": {"note": "Near and below the gap it includes the defect states that so fast a quench leaves.", "photon_energy_ev": [4.5, 5.0, 5.5, 6.0, 6.5, 7.0, 7.5, 8.0, 8.5], "epsilon_2": [0.0, 0.001, 0.01, 0.049, 0.168, 0.312, 0.503, 0.699, 0.867]}, "notes_on_the_results": {"remarks": ["HSE06's highest filled and lowest empty levels at Γ, which may be a defect's, lie 5.37, 5.05, 5.32, 5.45 eV apart in the cells. It puts the six levels on each side of the gap 1.14 eV further apart, on average, than r²SCAN does.", "Tauc's line is fitted to the cells' mean r²SCAN spectrum of independent electrons, raised by that much, where α is 30,000 to 200,000 cm⁻¹. α first reaches 10,000 cm⁻¹ at 6.10 eV and 100,000 cm⁻¹ at 7.50 eV.", "The cells' own indices are 1.643, 1.610, 1.613, 1.641, and those cells' mean density is 2.916 g/cm³."]}, "run_times": ["melt and quench on the learned potential PET-MAD-S 1.6 (with VASP's single points, to correct its pressure), 6 runs (96 to 101 atoms): 6,703 to 12,867 s each on 4 vCPUs (AMD EPYC).", "r²SCAN+rVV10 relaxation in VASP, 6 runs (96 to 101 atoms): 179 to 670 s each on 16 vCPUs (AMD EPYC, Intel Xeon).", "r²SCAN response to a field in VASP, 4 runs (96 to 101 atoms): 696 to 1,174 s each on 16 vCPUs (AMD EPYC).", "r²SCAN+rVV10 force constants in VASP, 4 runs (96 to 101 atoms): 369 to 669 s each on 16 vCPUs (AMD EPYC, Intel Xeon).", "r²SCAN+rVV10 elastic constants in VASP, 6 runs (96 to 101 atoms): 582 to 1,274 s each on 16 vCPUs (AMD EPYC).", "HSE06 levels in VASP, 4 runs (96 to 101 atoms): 92 to 293 s each on 16 vCPUs (AMD EPYC).", "r²SCAN optical spectrum in VASP, 4 runs (96 to 101 atoms): 457 to 692 s each on 16 vCPUs (AMD EPYC, Intel Xeon)."]}